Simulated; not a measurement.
{"formula": "Cs2PbCl4", "space_group": "I4/mmm", "property": "effective masses", "method": {"name": "r²SCAN+rVV10 without spin–orbit coupling or phonons, as the bare bands' conductivity masses, averaged over each edge's carriers at 300 K", "program": "The DFT code and BoltzTraP2 26.3.1", "known_error": "Without spin–orbit coupling, masses in compounds of Tl, Pb, Bi, Po or At can be far off, and in our tests on two lead chalcogenides were about four times the measured ones or more."}, "notes": ["A carrier's mass is the harmonic mean over directions.", "The distance to the next band is the least at one k-point, among the states within 0.1 eV of the edge.", "Spin–orbit coupling on its heavy atoms can change the masses markedly.", "Values are capped at 50 mₑ. A heavier mass is only rough, and the interpolation's noise can make it far too light.", "Coordinates of k are in the reciprocal axes of the conventional cell.", "The remaining notes are on the crystal's structure and ground state.", "Without spin–orbit coupling, the gap in r²SCAN+rVV10 of a halide of Tl or Pb is typically about 10% too narrow.", "With spin–orbit coupling a gap in r²SCAN+rVV10 is usually too narrow, so it needn't be nearer the real one than the gap without."], "structure": {"cell": {"a": 5.591, "c": 17.233}, "sites": [["Cs", "4e", 0, 0, 0.3604], ["Pb", "2a", 0, 0, 0], ["Cl", "4c", 0, 0.5, 0], ["Cl", "4e", 0, 0, 0.1656]], "relaxed_in": "r²SCAN+rVV10", "starting_structure": "a calculated one, made by putting other elements into a structure from the Materials Project or the Crystallography Open Database and relaxing it with the learned potential PET-OMat"}, "values": {"electron_mass_mₑ": 0.4, "electron_masses_by_direction_mₑ": {"in the ab plane": 0.28, "along c": 4.0}, "electron_density_of_states_mass_mₑ": 0.9, "effective_density_of_conduction_states_at_300_K_per_cm3": 2.1e+19, "conduction_bottom_at": "zone-boundary point k = (0.5, 0.5, 0)", "distance_to_the_next_conduction_band_eV": 0.0, "hole_mass_mₑ": 0.36, "hole_masses_by_direction_mₑ": {"in the ab plane": 0.24, "along c": "over 50"}, "hole_density_of_states_mass_mₑ": 1.1, "effective_density_of_valence_states_at_300_K_per_cm3": 2.8e+19, "valence_top_at": "zone-boundary point k = (0.5, 0.5, 0)", "distance_to_the_next_valence_band_eV": 1.63}, "ground_state": {"method": "r²SCAN+rVV10", "program": "dft", "energy_above_hull_meV_per_atom": 31, "magnetic_order": "none"}, "notes_on_the_results": {"notes": ["Holes, whose edge lies at the zone-boundary point k = (0.5, 0.5, 0): 0.24 mₑ in the ab plane and 3200 along c, with a harmonic mean of 0.36. Their density-of-states mass, with all bands and valleys, is 1.09 mₑ. At the edge's own wavevector, the next band lies 1.73 eV lower. Among the states within 0.1 eV of the edge, that vertical distance falls to about 1.63 eV."]}, "run_times": {"this_property": ["r²SCAN+rVV10 single point with band energies, 2 runs (7 atoms, 32 k-points): 10 s (bands at 1 k-point) and 20 s (bands at 30 k-points) on 4 vCPUs (Intel Xeon).", "r²SCAN+rVV10 single point with band energies, 5 runs (7 atoms, 32 k-points): from 4 s (bands at 101 k-points) to 11 s (bands at 320 k-points) on 16 vCPUs, summing to 43 s.", "BoltzTraP2, band interpolation and Boltzmann transport (7 atoms, 3 bands, 529 irreducible k-points): 13 s on 4 vCPUs (AMD EPYC).", "Together these used 14 vCPU-minutes."]}}